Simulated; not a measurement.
{"formula": "Ta3FeRu2", "space_group": "Cmmm", "property": "electric field gradients and quadrupole couplings", "method": {"name": "r²SCAN", "program": "dft", "known_error": "In our tests on 74 crystals, none a known magnet or with a U, 83 quadrupole couplings lay typically 10% from the measured ones, but small ones can be far off, and in four salts with nearly degenerate d orbitals Fe's Mössbauer splittings were mostly 1.6 to 3 times too large."}, "notes": ["The gradients are for atoms at rest. Vzz is the tensor's principal value of largest size. A coupling is the size of eQVzz/h, for the isotope's tabulated quadrupole moment Q (Stone, IAEA, INDC(NDS)-0833, 2021). A site's number counts its element's sites in the structure's order.", "Spin–orbit coupling is left out, which can move the gradients at and beside Ta. In our tests it moved some heavy elements' by next to nothing, and Bi's in Bi₂Se₃ by over half.", "The gradients are those of the magnetic state, whose order, uneven filling of the orbitals or slight distortion can give a site a gradient or an asymmetry that the structure's symmetry forbids. Where it makes a site's atoms differ, the largest is given. An NQR line leaves out the hyperfine field of that order, which would split it.", "The remaining notes are on the crystal's structure and ground state.", "r²SCAN puts the magnetic metals Cr, Fe and Co too low in energy beside many of their compounds, so one that has been made can seem unstable, most of all where that element is among its competing phases.", "r²SCAN can give a metal moments that are too large, or that the real one lacks, and can choose the wrong order."], "caution": "Some of these results are doubtful; see the notes after them.", "values": {"sites": {"Ta1": {"Vzz_1e21_V_per_m2": -1.9, "asymmetry": 0.21, "isotope": "181Ta", "quadrupole_coupling_size_MHz": 146, "highest_NQR_line_MHz": 31.1}, "Ta2": {"Vzz_1e21_V_per_m2": 2.93, "asymmetry": 0.69, "isotope": "181Ta", "quadrupole_coupling_size_MHz": 225, "highest_NQR_line_MHz": 45.7}, "Fe": {"Vzz_1e21_V_per_m2": 1.34, "asymmetry": 0.05}, "Ru1": {"Vzz_1e21_V_per_m2": 7.58, "asymmetry": 0.03, "Vzz_axis": "along c", "isotope": "101Ru", "quadrupole_coupling_size_MHz": 84.3, "highest_NQR_line_MHz": 25.3}, "Ru2": {"Vzz_1e21_V_per_m2": 3.34, "asymmetry": 0.16, "Vzz_axis": "along c", "isotope": "101Ru", "quadrupole_coupling_size_MHz": 37.1, "highest_NQR_line_MHz": 11.1}, "Ru3": {"Vzz_1e21_V_per_m2": -4.37, "asymmetry": 0.13, "Vzz_axis": "along c", "isotope": "101Ru", "quadrupole_coupling_size_MHz": 48.6, "highest_NQR_line_MHz": 14.5}}}, "structure": {"cell": {"a": 4.396, "b": 13.212, "c": 6.344}, "sites": [["Ta", "4k", 0, 0, 0.2459], ["Ta", "8n", 0, 0.33, 0.24], ["Fe", "4i", 0, 0.1638, 0], ["Ru", "2b", 0.5, 0, 0], ["Ru", "2c", 0.5, 0, 0.5], ["Ru", "4j", 0, 0.1659, 0.5]], "relaxed_in": "r²SCAN", "starting_structure": "a calculated one from the Alexandria database"}, "ground_state": {"method": "r²SCAN", "program": "dft", "energy_above_hull_meV_per_atom": 23, "magnetic_order": "antiferromagnetic", "kind_of_order_is_decided_in_this_method": false}, "notes_on_the_results": {"notes": ["By Löwdin's projections, Ru1's d orbitals hold 7.29 electrons, and dxy + dx²−y² − (dxz + dyz)/2 − dz² is −0.02, with z along the axis of Vzz; Ru2's d orbitals hold 7.36 electrons, and dxy + dx²−y² − (dxz + dyz)/2 − dz² is +0.04, with z along the axis of Vzz; Ru3's d orbitals hold 7.32 electrons, and dxy + dx²−y² − (dxz + dyz)/2 − dz² is +0.02, with z along the axis of Vzz. These counts move charge from anions to cations, so they compare only between sites with like neighbours, and to about 0.03 electron. A positive imbalance makes Vzz more positive, but uneven p orbitals, which aren't counted, often outweigh it.", "At Ta1, Ta2 and Fe, a coarser mesh of k-points may change the gradient by up to a quarter, or by 0.04 × 10²¹ V/m² where it is small.", "The remaining notes are on the crystal's structure and ground state.", "The magnetic order is undecided, since the lowest states are too close to rank with confidence."]}, "run_times": {"this_property": ["r²SCAN single point with electric field gradients, 2 runs (24 atoms, spin-polarised): 1.9 min (240 k-points) and 4.6 min (576 k-points) on 16 vCPUs (Intel Xeon).", "r²SCAN single point (24 atoms, 270 k-points, spin-polarised): 2.7 min on 16 vCPUs (Intel Xeon).", "Together these used 2.4 vCPU-hours."]}}